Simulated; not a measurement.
{"step": "H2O* + Cl* → HCl* + OH*", "face": "RhAl(110)", "about": "Part of a network of reactions for the thermal atomic layer deposition of RhAl on itself. The slab was cut from the crystal at rev-vdW-DF2's lattice (a = 2.990 Å), and is 6.4 Å thick, with its lowest 50% of atoms held and Al and Rh outermost. In rev-vdW-DF2 it had the lowest surface energy of 8 endings of 5 low-index faces that aren't polar, each in its smallest cell, at chemical potentials midway between those of the film's equilibria with its two neighbouring solids. In rev-vdW-DF2's tests of this slab with Cl, CO and an adatom, a finer k-mesh than the energies' moved an energy of adsorption by up to 0.04 eV (2.3%), a wider cell (where the site was the same) by 0.009 eV (0.5%), and more held layers by 0.06 eV (3.7%), where the percentages are of those energies' mean size.", "method": "Plane-wave PAW DFT in our DFT code. rev-vdW-DF2 made the structures and vibrations, from starts that learned potentials proposed, and r²SCAN+rVV10, optB88-vdW and RPBE are single points on those structures. optB88-vdW is close kin to rev-vdW-DF2, so their agreement shows little, and RPBE has no dispersion, so it binds large fragments too weakly. A star marks what is adsorbed. Each fragment is alone in its cell on a clean face, where a film that grows is crowded and rough. Energies are electronic, with no zero-point energy unless they say so. The slab is Al32Rh32, with its lowest 32 atoms held, in a cell of 1.01 nm² by 22.5 Å, with a dipole correction. Its k-mesh is 2×2 shifted for structures and 3×3 for energies, which are extrapolated from a Gaussian smearing of 0.2 eV. Each energy had a search for lower electronic states. rev-vdW-DF2's also tested for a magnet, and the other methods have spin only where it found one. Wavenumbers are with the slab held still, so by the reduced mass the stretch of a bond to one of its atoms is too low, by up to about half where that atom is much the lighter. Reactants and products are each at their lowest found, and apart, from runs that aren't among those timed here. Atoms count as bonded within 1.22 times the sum of their covalent radii plus 0.1 Å, and hollows of different stacking aren't told apart.", "search": "The learned potential PET-MAD began 18 scans and 40 guesses with the bonds half made, and refined the lowest, which it also tried at 24 other places. Another learned potential climbed from 32 copies of the lowest tops. DFT tried 2 of the lowest paths, and a lower one may exist. Moves between sites and conformers are taken to be faster than the step. One calculator jumped between all these structures, which is the likely cause of any warning on its trajectory's energy.", "known_errors": ["Against 15 barriers of small molecules on Ru, Rh, Ir and NiAl, derived from measurements (three are those of functionals that match molecular beams, one of them RPBE), the mean absolute error was 0.41 eV (46% of the mean size) in rev-vdW-DF2, 0.50 (55%) in r²SCAN+rVV10, 0.35 (39%) in optB88-vdW and 0.16 (18%) in RPBE. On average rev-vdW-DF2 put the 7 from the gas 0.56 eV (77%) too low, the 5 splittings on the surface 0.29 eV (31%) too low and the 3 recombinations 0.28 eV (22%) too high. In rev-vdW-DF2, 29 differences between them of over 0.2 eV (0.87 on average) were 58% off, and 86% had the right sign. So rev-vdW-DF2 missed our pass mark (0.2 eV and 25%, with differences under 50% off and 85% right in sign). RPBE met it. Trends between faces are barely tested. No measured case had a halogen, a precursor or a large ligand, or was on Mo or a silicide.", "A random 162 steps were searched again on PET-MAD alone, about three times as hard and from another seed. In rev-vdW-DF2 its top was over 0.1 eV lower (about 14% of a typical barrier) in 24, and that much higher in 11. Only 10 of the lower ones were converged saddles that lead to the products, and those were at most 0.5 eV lower.", "As a test of the program alone, VASP made r²SCAN+rVV10 single points on the same structures for 1099 steps of smaller fragments without spin. Its barriers differed from our DFT code's by a mean 0.004 eV (0.6% of their mean size), and by at most 0.03."], "outcome": "The top is a saddle that was converged on DFT's forces, with a negative curvature along its mode. DFT relaxations from its two sides gave the structures before and after it. Those could stop at 0.05 eV/Å, so either may be a shelf and no true minimum.", "top_above_the_reactants_eV": {"rev-vdW-DF2": 1.06, "r²SCAN+rVV10": 1.13, "optB88-vdW": 0.98, "RPBE": 0.93, "range": "0.20 eV, 20% of their mean size (0.15 eV without RPBE)"}, "reaction_energy_eV": {"rev-vdW-DF2": 0.87, "r²SCAN+rVV10": 1.0, "optB88-vdW": 0.81, "RPBE": 0.8, "range": "0.20 eV, 23% of their mean size (0.19 eV without RPBE)", "signs": "agree"}, "rates": {"about": "By transition-state theory, at kT/h over the highest in free energy of the top and the two sides, with no tunnelling, diffusion or count of equivalent paths. Where two fragments meet, a constant is per site, and is to be multiplied by both coverages. The adsorbate's atoms vibrate harmonically on a rigid slab, with imaginary modes and those under 50 cm⁻¹ raised to that, which understates the entropy of what is loosely bound.", "°C": [200, 300, 400], "forward": {"rev-vdW-DF2_zero_point_change_to_the_top_eV": -0.14, "rev-vdW-DF2_prefactor_over_the_top_at_300_°C_per_s": "2.8e+13", "log10_rate_constant_per_s": {"rev-vdW-DF2": [3.6, 5.4, 6.6], "r²SCAN+rVV10": [2.8, 4.7, 6.1], "optB88-vdW": [4.4, 6.1, 7.2], "RPBE": [5.0, 6.5, 7.6], "range": [2.2, 1.8, 1.5], "range_without_RPBE": [1.6, 1.4, 1.1]}}, "backward": {"rev-vdW-DF2_zero_point_change_to_the_top_eV": 0.0, "rev-vdW-DF2_prefactor_over_the_top_at_300_°C_per_s": "8.4e+12", "log10_rate_constant_per_s": {"rev-vdW-DF2": [10.9, 11.3, 11.5], "r²SCAN+rVV10": [11.5, 11.8, 12.0], "optB88-vdW": [11.0, 11.4, 11.6], "RPBE": [11.5, 11.7, 11.9], "range": [0.6, 0.5, 0.5], "range_without_RPBE": [0.6, 0.5, 0.5]}}}, "in_rev-vdW-DF2": {"apart": {"H2O*": "O to 1 Al", "Cl*": "Cl to 1 Al and 2 Rh", "HCl*": "no bond to the slab", "OH*": "O to 2 Al and 1 Rh"}, "along_the_path": {"before": {"eV_against_the_top_on_the_structures_mesh": -1.11, "parting_O1–H2_Å": 0.99, "forming_H2–Cl4_Å": 2.19, "bonded": "O to 1 Al; Cl to 1 Al and 1 Rh"}, "top": {"eV_against_the_top_on_the_structures_mesh": 0.0, "parting_O1–H2_Å": 2.53, "forming_H2–Cl4_Å": 1.31, "bonded": "O to 1 Al and 1 Rh"}, "after": {"eV_against_the_top_on_the_structures_mesh": -0.03, "parting_O1–H2_Å": 3.25, "forming_H2–Cl4_Å": 1.33, "bonded": "O to 1 Al and 1 Rh"}}, "at_the_top": {"bonds_to_the_slab_Å": {"O1–Al(s)": [1.81], "O1–Rh(s)": [2.31]}, "own_bonds_Å": {"O1–H3": 0.97, "H2–Cl4": 1.31}, "bader_charge_e": -0.82, "bader_charges_e": {"O1": -1.33, "H2": 0.26, "H3": 0.57, "Cl4": -0.32}, "work_function_eV": {"clean": 5.05, "with_it": 5.13}, "d_band_centre_of_the_bonded_atoms_when_clean_eV": -1.61, "largest_move_of_a_slab_atom_Å": 0.17, "wavenumbers_cm-1": "267i 7 27 53 102 200 225 394 500 607 2552 3662", "structure_Å": "O1 0.00 0.00 1.49; H2 -2.13 -1.10 2.31; H3 0.50 0.28 2.28; Cl4 -2.53 -1.33 3.54; Al(s) 0.65 -0.98 0.12; Rh(s) -0.44 1.55 -0.16"}}, "run_times": ["a search for a fragment's poses with the learned potential PET-MAD (67 atoms): 60 s on 16 vCPUs (AMD EPYC).", "a search for a step's saddles with the learned potential PET-MAD (68 atoms): 1,355 s on 16 vCPUs (AMD EPYC).", "rev-vdW-DF2 search for a saddle and its ends in our DFT code, with the learned potential PET-MAD choosing the steps, 2 runs (68 atoms): 259 to 956 s each on 16 vCPUs (AMD EPYC, Intel Xeon).", "rev-vdW-DF2 relaxation of a slab in our DFT code (64 atoms): 21 s on 16 vCPUs (AMD EPYC).", "rev-vdW-DF2 single point on a slab in our DFT code, with a search for lower electronic states, 3 runs (64 to 68 atoms): 12 to 285 s each on 16 vCPUs (AMD EPYC, Intel Xeon).", "r²SCAN+rVV10 single point on a slab in our DFT code, with a search for lower electronic states, 2 runs (64 to 68 atoms): 55 to 87 s each on 16 vCPUs (AMD EPYC).", "optB88-vdW single point on a slab in our DFT code, with a search for lower electronic states, 2 runs (64 to 68 atoms): 19 to 23 s each on 16 vCPUs (AMD EPYC).", "RPBE single point on a slab in our DFT code, with a search for lower electronic states, 2 runs (64 to 68 atoms): 16 to 28 s each on 16 vCPUs (AMD EPYC, Intel Xeon).", "searches for saddles and their ends with a learned potential, and not DFT (68 atoms): 33 s on one shared H100.", "rev-vdW-DF2 force constants of an adsorbate by finite differences in our DFT code (68 atoms): 211 s on 16 vCPUs (AMD EPYC)."]}